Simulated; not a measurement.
{"formula": "CuAsO4", "space_group": "C2/m", "property": "lattice thermal conductivity", "of": {"temperature_K": 300}, "method": {"name": "the phonons' Boltzmann equation with three-phonon, four-phonon and isotope scattering, and wave-like tunnelling between branches, on forces from r²SCAN+rVV10", "program": "The DFT code, phono3py 4.13 and FourPhonon 1.3, with our own scripts for the force constants", "known_error": "In our test of r²SCAN+rVV10 near 300 K on 14 crystals of layers or chains, and none of molecules, it was typically a factor of 1.4 from the measured value, and mostly too high."}, "notes": ["The conductivity is a mean over directions, for the perfect lattice as it is at 0 K, whether or not that survives to this temperature.", "The force constants were fitted to the forces in 244 randomly displaced supercells, with Born charges found by perturbation theory with r²SCAN.", "Across weak bonds the value is the least sure: in three layered crystals, other random supercells moved it by 11 to 24%, and the ratio of the best direction to the worst by up to 37%.", "The strongest bonds set the cubic forces' share, which says little of a loosely held atom.", "The carriers' medians are weighted by the heat that each mode carries, and that of the free path needn't be the product of the other two. These medians follow whichever modes still carry the heat, so more scattering can raise them.", "The carriers' speed along a direction is only its part that way, and the figures that name no direction are of the mean.", "Branches are counted from the lowest at each wavevector.", "The phonons' mesh has 1,890 wavevectors, and a listed mode's share of the heat is that of all its equivalent wavevectors together. The modes nearest Γ also stand for the longer waves that the mesh misses, so their shares, and those of the lowest frequencies, depend on the mesh.", "The grains' walls are taken to scatter every phonon. The values by axis within one grain include tunnelling.", "The crystal is taken as perfectly ordered, and any mixing of its elements on one kind of site, as in a solid solution, would usually lower the conductivity, and greatly if their masses differ widely.", "An element's sites are numbered in the order in which the structure lists them.", "Wavevectors q are in the reciprocal axes of the conventional cell.", "The remaining notes are on the crystal's structure and ground state.", "In our tests on oxides and fluorides of Cu or Ag that is beyond divalent, the gap in r²SCAN+rVV10 was typically 45 to 65% narrower than HSE06's, which may itself be too wide."], "caution": "The crystal's structure or ground state is in some doubt; see the notes after the results.", "structure": {"cell": {"a": 9.242, "b": 2.711, "c": 5.917, "beta": 122.2}, "sites": [["Cu", "2a", 0, 0, 0], ["As", "2d", 0, 0.5, 0.5], ["O", "4i", 0.1514, 0, 0.586], ["O", "4i", 0.4394, 0, 0.1384]], "relaxed_in": "r²SCAN+rVV10", "starting_structure": "a calculated one from the Alexandria database"}, "values": {"conductivity_W_per_m_K": 45, "conductivity_by_axis_W_per_m_K": {"a": 11, "b": 100, "c": 32}, "principal_conductivities_W_per_m_K": [3.6, 32, 100], "isotopically_pure_conductivity_W_per_m_K": 46, "conductivity_in_100_nm_grains_W_per_m_K": 26, "conductivity_by_axis_within_one_100_nm_grain_W_per_m_K": {"a": 6.1, "b": 57, "c": 18}, "frequency_below_which_heat_is_carried_in_100_nm_grains_cm-1": {"50%": 154, "90%": 334}, "percent_of_heat_by_the_lowest_three_branches_in_100_nm_grains": 51, "lattice_thermal_diffusivity_mm2_per_s": 17, "isochoric_heat_capacity_MJ_per_m3_K": 2.73, "heat_carriers": {"median_free_path_nm": 60, "median_speed_km_per_s": 4.6, "median_lifetime_ps": 11, "percent_of_heat_capacity_that_carries_half_the_heat": 3.1}, "heat_carriers_along_the_best_direction": {"median_speed_km_per_s": 4.7, "median_lifetime_ps": 11, "percent_of_heat_capacity_that_carries_half_the_heat": 2.2}, "heat_carriers_along_the_worst_direction": {"median_speed_km_per_s": 1.2, "median_lifetime_ps": 15, "percent_of_heat_capacity_that_carries_half_the_heat": 0.78}, "frequency_below_which_heat_is_carried_cm-1": {"50%": 119, "90%": 286}, "percent_of_heat_by_frequency_cm-1": {"0 to 50": 12, "50 to 100": 29, "100 to 150": 20, "150 to 200": 16, "200 to 250": 9, "250 to 300": 6, "300 to 350": 2, "350 to 400": 1, "over 400": 4}, "percent_of_heat_by_branch": {"1": 13, "2": 23, "3": 27, "4": 14, "5": 8, "6": 5, "7 to 18": 9}, "modes_that_carry_the_most_heat": [{"branch": 3, "at": "q = (1/5, 1/21, 0)", "equivalent_wavevectors": 4, "frequency_cm-1": 59, "speed_km_per_s": 9.6, "lifetime_ps": 70, "percent_of_heat": 3.8}, {"branch": 3, "at": "q = (0, 1/21, 0)", "equivalent_wavevectors": 2, "frequency_cm-1": 58, "speed_km_per_s": 9.8, "lifetime_ps": 88, "percent_of_heat": 2.3}, {"branch": 3, "at": "q = (0, 1/21, 1/9)", "equivalent_wavevectors": 4, "frequency_cm-1": 72, "speed_km_per_s": 8.9, "lifetime_ps": 35, "percent_of_heat": 1.6}, {"branch": 3, "at": "q = (2/5, 1/21, 0)", "equivalent_wavevectors": 4, "frequency_cm-1": 61, "speed_km_per_s": 8.9, "lifetime_ps": 42, "percent_of_heat": 1.5}, {"branch": 2, "at": "q = (0, 1/21, 0)", "equivalent_wavevectors": 2, "frequency_cm-1": 32, "speed_km_per_s": 5.5, "lifetime_ps": 170, "percent_of_heat": 1.4}, {"branch": 2, "at": "q = (0, 0, 1/9)", "equivalent_wavevectors": 2, "frequency_cm-1": 33, "speed_km_per_s": 5.4, "lifetime_ps": 130, "percent_of_heat": 1.4}, {"branch": 3, "at": "q = (1/5, 1/21, −1/9)", "equivalent_wavevectors": 4, "frequency_cm-1": 75, "speed_km_per_s": 8.6, "lifetime_ps": 25, "percent_of_heat": 1.1}, {"branch": 3, "at": "q = (1/5, 1/21, 1/9)", "equivalent_wavevectors": 4, "frequency_cm-1": 72, "speed_km_per_s": 8.2, "lifetime_ps": 30, "percent_of_heat": 0.9}], "heat_capacity_weighted_anharmonic_linewidth_percent_of_frequency": 0.86, "cubic_forces_at_classical_thermal_displacements_percent_of_harmonic": 13, "four_phonon_percent_of_heat_carrying_phonons_scattering": 5, "tunnelling_percent_of_conductivity": 0}, "ground_state": {"method": "r²SCAN+rVV10", "program": "dft", "energy_above_hull_meV_per_atom": 95, "magnetic_order": "none"}, "notes_on_the_results": {"notes": ["The direction of the lowest principal value lies 1° from the normal to b and c.", "The conductivity would be 9% higher without four-phonon scattering, and 16% lower in the relaxation-time approximation.", "Our own correction for the longest sound waves, which phono3py's mesh samples poorly, gives 7% of the conductivity.", "By the fitted force constants, the lowest optical mode at Γ is 144 cm⁻¹, with 56% of its kinetic energy on Cu, 28% on As and 16% on O (13% on O1); and the lowest mode of the waves that double the cell, at the zone-boundary point q = (1, 0, 0), is 22 cm⁻¹, moving the atoms mostly along b, with 35% of its kinetic energy on As, 34% on Cu and 31% on O (17% on O2 and 15% on O1). Under 40 cm⁻¹ the fit can be off by tens of cm⁻¹, and can hide a weak instability. A mode can be low because its atoms are heavy, so these shares needn't show which atom is held most loosely.", "A separate calculation of its harmonic spectrum, by frozen waves, found no imaginary mode at its own wavevectors.", "The remaining notes are on the crystal's structure and ground state.", "Another structure of this formula, one built by analogy with a form of AuAsO₄, in space group C2/c, lies 16 meV per atom below the crystal."]}, "run_times": {"this_property": ["Drawing of randomly displaced supercells: 2 s on 4 vCPUs (AMD EPYC).", "r²SCAN+rVV10 single point, 218 runs: from 7 s (18 atoms, 24 k-points) to 23 s (30 atoms, 18 k-points) on 4 vCPUs (AMD EPYC), summing to 50 min.", "r²SCAN+rVV10 single point, 30 runs: from 6 s (30 atoms, 24 k-points) to 13 s (30 atoms, 48 k-points) on 16 vCPUs (AMD EPYC), summing to 4.5 min.", "r²SCAN DFPT permittivity and Born charges with their ground state (6 atoms, 400 k-points, further k-points of its own for the field's response): 12 s on 16 vCPUs (AMD EPYC).", "phono3py and FourPhonon, phonon Boltzmann transport with three-phonon scattering and randomly sampled four-phonon processes, after a fit of force constants to given forces (6 atoms, 1,890 three-phonon q-points): 7.6 min on 16 vCPUs (AMD EPYC).", "Together these used 6.6 vCPU-hours."]}}